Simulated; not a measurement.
{"formula": "La5CTe4", "space_group": "I4", "property": "relaxed structure and formation energy", "method": {"name": "r²SCAN+rVV10", "program": "dft"}, "notes": ["A learned potential took the relaxation's first steps, and DFT finished it. No distortion of lower symmetry was looked for, except any that an order of spins or orbitals brings, so the crystal may be unstable against one.", "The values with spin–orbit coupling rest on a further run, with no atom moved. All the others leave it out.", "The hull is built from a list of measured and predicted phases of these elements, in the same method. Most of those were relaxed by a learned potential and then loosely by DFT, which in a few left the potential's cell as it was.", "The states at the Fermi level are averaged over about 0.1 eV.", "A label such as La1 counts that element's sites, in the structure's order.", "Our list of phases has no other structure of this formula, so none was compared."], "structure": {"cell": {"a": 9.905, "c": 6.394}, "sites": [["La", "2a", 0, 0, 0], ["La", "8c", 0.0919, 0.2551, 0.4465], ["C", "2a", 0, 0, 0.4028], ["Te", "8c", 0.0858, 0.3081, 0.9481]], "relaxed_in": "r²SCAN+rVV10", "before_relaxation": {"source": "a calculated one from the Alexandria database", "space_group": "I4", "cell": {"a": 9.935, "c": 6.425}, "sites": [["La", "2a", 0, 0, 0], ["La", "8c", 0.0922, 0.2546, 0.4419], ["C", "2a", 0, 0, 0.3949], ["Te", "8c", 0.0858, 0.3084, 0.9436]]}}, "values": {"formation_energy_eV_per_atom": -1.486, "energy_above_hull_meV_per_atom": 57, "cohesive_energy_eV_per_atom": 5.37, "band_gap_eV": 0.0, "states_at_fermi_level_per_eV_per_atom": 0.63, "unenhanced_sommerfeld_coefficient_mJ_per_K2_per_mol_of_atoms": 1.48, "density_g_per_cm3": 6.44, "volume_Å3_per_atom": 31.36, "magnetic_order": "none", "formation_energy_with_spin_orbit_eV_per_atom": -1.482, "band_gap_with_spin_orbit_eV": 0.0, "states_at_fermi_level_with_spin_orbit_per_eV_per_atom": 0.63, "dimensions_of_bonding": 3, "is_polar": true, "nearest_neighbours_Å": {"La–C": 2.58, "La–Te": 3.18}, "neighbours": {"La1": "1 C at 2.58 Å, 4 Te at 3.18 Å and 4 La at 3.92 Å [LaCTe₄ square pyramid]", "La2": "1 C at 2.70 Å, 5 Te at 3.22 to 3.42 Å and 3 La (2 at 3.80 and 1 at 3.92 Å) [LaCTe₅ octahedron, angles 78 to 104°]", "C": "5 La (1 at 2.58 and 4 at 2.70 Å)", "Te": "6 La at 3.18 to 3.42 Å"}, "lowest_mixture_of_other_formulas": [{"formula": "LaTe", "space_group": "Fm-3m", "share_of_atoms": 0.6, "formation_energy_eV_per_atom": -1.842, "structure_is_from": "the Materials Project"}, {"formula": "La2C2Te", "space_group": "C2/m", "share_of_atoms": 0.25, "formation_energy_eV_per_atom": -1.01, "structure_is_from": "our own calculations"}, {"formula": "La2Te", "space_group": "I4/mmm", "share_of_atoms": 0.15, "formation_energy_eV_per_atom": -1.236, "structure_is_from": "Alexandria"}], "energy_above_that_mixture_meV_per_atom": 57}, "notes_on_the_results": {"notes": ["Through its 1 C and 4 Te, La1 shares edges with 8 La, and corners with 8 La (La–Te–La 87 to 165°). Through its 1 C and 5 Te, La2 shares edges with 11 La, and corners with 7 La (La–Te/C–La 87 to 174°).", "The formation energy is relative to double hcp La, graphite and trigonal Te.", "No lower state came from starting with parallel or opposed spins."], "on_the_method": {"known_error": "On compounds with a large volume per atom in our tests, it missed measured formation enthalpies by 0.06 eV per atom and volumes by 1.7% on average. Its competing phases and elements may have used any of our builds. Put on one zero, their energies agreed within 0.13 meV per atom in nine of ten, but about one magnetic run in fifty ended in another state."}}, "run_times": {"relaxation_and_ground_state": ["The learned potential PET-MAD, first guess at the structure, which DFT may not use (10 atoms): 13 s on 4 vCPUs (AMD EPYC).", "r²SCAN+rVV10 single point, 3 runs (10 atoms): from 12 s (108 k-points, light settings) to 32 s (32 k-points, spin-polarised) on 4 vCPUs (AMD EPYC), summing to 59 s.", "r²SCAN+rVV10 single point, 9 runs: from 9 s (10 atoms, 108 k-points, spin-polarised, light settings) to 33 s (20 atoms, 80 k-points, spin-polarised, light settings) on 16 vCPUs (AMD EPYC), summing to 2.4 min.", "r²SCAN+rVV10 relaxation (10 atoms, 160 k-points, 6 steps): 19 s on 16 vCPUs (AMD EPYC).", "r²SCAN+rVV10 single point with band energies (10 atoms, 160 k-points, bands at 112 k-points): 20 s on 16 vCPUs (AMD EPYC).", "r²SCAN+rVV10 single point with density of states (10 atoms, 81 k-points, 648-point k-mesh for the density of states): 14 s on 16 vCPUs (AMD EPYC).", "r²SCAN+rVV10+SOC single point with density of states (10 atoms, 81 k-points, 648-point k-mesh for the density of states): 59 s on 16 vCPUs (AMD EPYC).", "Together these used 74 vCPU-minutes."]}}